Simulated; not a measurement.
{"formula": "Cs4AtCl3", "space_group": "Cmmm", "property": "relaxed structure and formation energy", "method": {"name": "r²SCAN+rVV10", "program": "our DFT code", "known_error": "On compounds with a large volume per atom in our tests, it missed measured formation enthalpies by 0.06 eV per atom and volumes by 1.7% on average."}, "notes": ["A learned potential took the relaxation's first steps, and DFT finished it. No distortion of lower symmetry was looked for, except any that an order of spins or orbitals brings, so the crystal may be unstable against one.", "The values with spin–orbit coupling rest on a further run, with no atom moved. All the others leave it out. In our tests on six compounds, our DFT code and VASP differed by 0.01 eV per atom on average in the coupling's effect on the formation energy.", "The hull is built from a list of measured and predicted phases of these elements, in the same method. Most of those were relaxed by a learned potential and then loosely by DFT, which in a few left the potential's cell as it was.", "A label such as Cs1 counts that element's sites, in the structure's order.", "The formation energy is relative to bcc Cs, solid At₂ (a calculated form, as the solid has never been made) and Cl₂ molecules.", "Our list of phases has no other structure of this formula, so none was compared.", "Nearly all the compounds of At from which the hull is built are copies of like elements' compounds, so a missing competing phase is likelier than usual.", "Spin–orbit coupling, left out unless a result names it, is strong in At. In our r²SCAN tests it raised four astatides' formation energies by 0.2 eV per At atom, lowered KAtF₄'s by as much, and narrowed the astatides' gaps by up to 0.9 eV.", "Astatine has no stable isotope, so this crystal is radioactive.", "The gap in r²SCAN+rVV10 is typically 20 to 30% too narrow, by our tests.", "With spin–orbit coupling a gap in r²SCAN+rVV10 is usually too narrow, so it needn't be nearer the real one than the gap without."], "structure": {"cell": {"a": 10.121, "b": 14.341, "c": 5.07}, "sites": [["Cs", "4g", 0.2251, 0, 0], ["Cs", "4j", 0, 0.2383, 0.5], ["At", "2c", 0.5, 0, 0.5], ["Cl", "2d", 0, 0, 0.5], ["Cl", "4e", 0.25, 0.25, 0]], "relaxed_in": "r²SCAN+rVV10", "before_relaxation": {"source": "a guess, made by putting other elements into another crystal's structure, with its cell estimated from like compounds, by learned potentials and a fit to DFT's volumes", "space_group": "Cmmm", "cell": {"a": 10.293, "b": 14.448, "c": 5.066}, "sites": [["Cs", "4g", 0.2228, 0, 0], ["Cs", "4j", 0, 0.2386, 0.5], ["At", "2c", 0.5, 0, 0.5], ["Cl", "2d", 0, 0, 0.5], ["Cl", "4e", 0.25, 0.25, 0]]}}, "values": {"formation_energy_eV_per_atom": -2.092, "energy_above_hull_meV_per_atom": 67, "band_gap_eV": 4.14, "gap_is_direct": true, "least_direct_gap_eV": 4.14, "density_g_per_cm3": 3.83, "volume_Å3_per_atom": 45.99, "magnetic_order": "none", "formation_energy_with_spin_orbit_eV_per_atom": -2.065, "band_gap_with_spin_orbit_eV": 3.49, "least_direct_gap_with_spin_orbit_eV": 3.49, "dimensions_of_bonding": 3, "is_polar": false, "nearest_neighbours_Å": {"Cs–Cl": 3.41, "Cs–At": 3.75}, "neighbours": {"Cs1": "4 Cl (2 at 3.41 and 2 at 3.59 Å) and 2 At at 3.76 Å [CsCl₄At₂ octahedron, angles 85 to 96°]", "Cs2": "5 Cl (1 at 3.42 and 4 at 3.59 Å) and 1 At at 3.75 Å [CsCl₅At octahedron]", "At": "6 Cs (2 at 3.75 and 4 at 3.76 Å)", "Cl1": "6 Cs (4 at 3.41 and 2 at 3.42 Å)", "Cl2": "6 Cs at 3.59 Å"}, "lowest_mixture_of_other_formulas": [{"formula": "CsCl", "space_group": "Pm-3m", "share_of_atoms": 0.75, "formation_energy_eV_per_atom": -2.341, "structure_is_from": "the Materials Project"}, {"formula": "CsAt", "space_group": "Pm-3m", "share_of_atoms": 0.25, "formation_energy_eV_per_atom": -1.614, "structure_is_by_analogy": true}], "energy_above_that_mixture_meV_per_atom": 67}, "notes_on_the_results": {"notes": ["The relaxed crystal is itself among the listed phases, one built by analogy with a form of Cs₄ICl₃.", "No moments survive from a start with parallel spins.", "The band gap is direct, at Γ."]}, "run_times": {"relaxation_and_ground_state": ["The learned potential PET-MAD, first guess at the structure, which DFT may not use (8 atoms): 9 s on 4 vCPUs (AMD EPYC).", "Our DFT code, r²SCAN+rVV10 single point, 2 runs (8 atoms): 19 s (16 k-points) and 62 s (32 k-points, spin-polarised) on 4 vCPUs (Intel Xeon).", "Our DFT code, r²SCAN+rVV10 relaxation (8 atoms, 32 k-points, 14 steps): 4.3 min on 4 vCPUs (Intel Xeon).", "Our DFT code, r²SCAN+rVV10 relaxation (8 atoms, 120 k-points, 2 steps): 30 s on 16 vCPUs (Intel Xeon).", "Our DFT code, r²SCAN+rVV10 single point with band energies, 2 runs (8 atoms, 32 k-points): 24 s (bands at 4 k-points) and 35 s (bands at 33 k-points) on 4 vCPUs (Intel Xeon).", "Our DFT code, r²SCAN+rVV10+SOC single point with band energies, 2 runs (8 atoms, 16 k-points): 28 s (bands at 9 k-points) and 2.8 min (with a search for the band edges over many further k-points) on 16 vCPUs (Intel Xeon).", "Together these used 87 vCPU-minutes."]}}